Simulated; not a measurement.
{"formula": "LiAg2ScF6", "space_group": "P2_1/c", "property": "orbital make-up of the electronic states", "method": {"name": "r²SCAN, with Löwdin's projections of the states", "program": "our DFT code", "known_error": "In our tests on 61 crystals, our DFT code and VASP agreed within 0.05 eV on a centre and 1 point on a share nine times in ten, but another choice of orbitals often changes a share by 10 to 60% of itself, and typically moves a centre by 0.1 eV, or by 0.3 for an early metal's d and 0.7 for a metal's p."}, "notes": ["Our DFT code projects the states on free atoms' orbitals, made orthogonal by Löwdin's method, and our own script averages over energy, so counts and shares are approximate.", "A shell's centre is the mean energy of the middle 80% of its filled states, over all its element's atoms, and its marks are the means around their 10% and 90% points. Its count includes its share of the bonds, so a formally empty shell has one too.", "What a shell has below the lowest energy that is counted, as in the 2s bands of N, O and F, is left out, so its count can be short.", "Energies are from the valence-band top, and states are counted down to −12 eV. A shell may have gaps between its marks, so its centre is a mean and needn't be a level. Weight in a distant band can pull a mark far out, and the centre too.", "The shares of the highest filled and the lowest empty state are means over any states that are degenerate with them. Those within 0.3 eV can differ, since a flatter band nearby can outweigh that state.", "The d shell of Sc is wide enough to take in part of the neighbours' states, so its weight in the filled states can be too high.", "The remaining notes are on the crystal's structure and ground state.", "r²SCAN puts Cu's and Ag's filled d levels too high, so such a compound's gap is typically 1 to 2 eV too narrow, and can close."], "caution": "Some of these results are doubtful; see the notes after them.", "values": {"filled_shells": {"Ag 4d": {"electrons_per_atom": 10.0, "centre_eV": -0.45, "lower_mark_eV": -2.1, "upper_mark_eV": -0.1}, "Sc 3d": {"electrons_per_atom": 1.1, "centre_eV": -4.2, "lower_mark_eV": -4.7, "upper_mark_eV": -3.0}, "F 2p": {"electrons_per_atom": 5.7, "centre_eV": -3.5, "lower_mark_eV": -4.6, "upper_mark_eV": -2.1}}, "shares_within_0.3_eV_of_the_valence_band_top_percent": {"Ag 4d": 83, "F 2p": 16, "the rest": 1}, "shares_within_0.3_eV_of_the_conduction_band_bottom_percent": {"F 2p": 4, "the rest": 96}, "shares_of_the_highest_filled_state_percent": {"Ag 4d": 81, "F 2p": 18, "the rest": 1}, "shares_of_the_lowest_empty_state_percent": {"F 2p": 2, "the rest": 98}}, "structure": {"cell": {"a": 5.58, "b": 5.622, "c": 9.65, "beta": 125.07}, "sites": [["Li", "2a", 0, 0, 0], ["Ag", "4e", 0.2414, 0.0317, 0.7499], ["Sc", "2d", 0.5, 0, 0.5], ["F", "4e", 0.1757, 0.214, 0.4607], ["F", "4e", 0.2461, 0.7153, 0.4585], ["F", "4e", 0.3287, 0.0164, 0.2505]], "relaxed_in": "r²SCAN", "starting_structure": "a calculated one from the Alexandria database"}, "ground_state": {"method": "r²SCAN", "program": "our DFT code", "energy_above_hull_meV_per_atom": 5, "magnetic_order": "none"}, "notes_on_the_results": {"notes": ["The rest of the states lies in shells that aren't named, such as most elements' outer s, or in no orbital, as between the atoms. At the conduction-band bottom it is so large that the named shells are a poor description. Most metals' empty p shells aren't projected on, so their neighbours' counts and shares take in part of that weight."]}, "run_times": {"this_property": ["Our DFT code, r²SCAN single point with density of states (20 atoms, 100 k-points, 700-point k-mesh for the density of states): 77 s on 16 vCPUs (Intel Xeon)."]}}